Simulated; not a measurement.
{"formula": "Ba3WO6", "space_group": "P-1", "property": "elastic stiffness", "method": {"name": "r²SCAN, from the stresses under strains of about 1% with the atoms relaxed, at 0 K", "program": "dft", "known_error": "In our tests of r²SCAN on semiconductors and insulators without moments, the bulk modulus was typically 6% from the measured one (167 crystals), and the shear modulus 4%, mostly too high (57)."}, "notes": ["The constants are the independent ones, in Voigt's notation, with x along a and y in the plane of a and b.", "The first three moduli are a polycrystal's, as Hill's means of Reuss's and Voigt's bounds, and they give the sound speeds and the Debye temperature. The hydrostatic bulk modulus is a single crystal's, in the limit of zero pressure. The minimum conductivity is Cahill's estimate of what vibrations alone would carry in the same solid fully disordered, at high temperature, and isn't the crystal's.", "An elastically stable crystal can still have unstable vibrations.", "The values leave out spin–orbit coupling.", "The remaining notes are on the crystal's structure and ground state.", "In a wide-gap oxide of Ti, V, Nb, Ta, Mo or W, the gap in r²SCAN is typically 0 to 15% below the measured edge of absorption, by our tests."], "caution": "Some of these results are doubtful; see the notes after them.", "structure": {"cell": {"a": 6.063, "b": 6.54, "c": 8.786, "alpha": 93.57, "beta": 90.07, "gamma": 90.28}, "sites": [["Ba", "2i", 0.2461, 0.2056, 0.2422], ["Ba", "2i", 0.2461, 0.7226, 0.4989], ["Ba", "2i", 0.2488, 0.6782, 0.0348], ["W", "2i", 0.2541, 0.2776, 0.7358], ["O", "2i", 0.0042, 0.4679, 0.7291], ["O", "2i", 0.069, 0.0519, 0.6858], ["O", "2i", 0.1975, 0.2668, 0.9531], ["O", "2i", 0.3074, 0.3223, 0.5255], ["O", "2i", 0.4427, 0.5228, 0.7912], ["O", "2i", 0.4832, 0.8803, 0.2571]], "relaxed_in": "r²SCAN", "starting_structure": "a calculated one from the Materials Project"}, "values": {"bulk_modulus_GPa": 84.1, "shear_modulus_GPa": 27.1, "young_modulus_GPa": 73.5, "poisson_ratio": 0.35, "elastically_stable": true, "elastic_constants_GPa": {"C11": 133, "C12": 62.6, "C13": 75.9, "C22": 110, "C23": 55.8, "C33": 148, "C44": 12.7, "C55": 39.5, "C66": 42.4, "C14": -5.6, "C15": -10.1, "C16": 5.0, "C24": 5.6, "C25": -7.6, "C26": -12.5, "C34": 3.6, "C35": 5.1, "C36": -10.5, "C45": -1.3, "C46": -8.5, "C56": -5.3}, "density_g_per_cm3": 6.61, "hydrostatic_bulk_modulus_GPa": 81.7, "bulk_modulus_bounds_GPa": [81.7, 86.6], "shear_modulus_bounds_GPa": [22.2, 32.0], "universal_anisotropy_index": 2.3, "bulk_over_shear_modulus": 3.1, "young_moduli_along_x_y_z_GPa": [71.0, 70.0, 93.2], "linear_compressibilities_along_x_y_z_per_TPa": [2.79, 6.42, 3.03], "longitudinal_sound_speed_km_per_s": 4.27, "transverse_sound_speed_km_per_s": 2.03, "mean_sound_speed_km_per_s": 2.28, "debye_temperature_K": 262, "minimum_lattice_thermal_conductivity_W_per_m_K": 0.69}, "ground_state": {"method": "r²SCAN", "program": "dft", "energy_above_hull_meV_per_atom": 37, "magnetic_order": "none"}, "notes_on_the_results": {"notes": ["The crystal is so anisotropic that its polycrystal's shear modulus, and what follows from that, is only a rough guide.", "The remaining notes are on the crystal's structure and ground state.", "The crystal's relaxation began in space group P1 with 20 atoms in the primitive cell, and ended within 0.03 Å of the higher symmetry of space group P-1.", "The crystal lies 37 meV per atom above another structure of this formula, one built by analogy with a form of Sr₃WO₆, in space group P1."]}, "run_times": {"this_property": ["r²SCAN relaxation in a fixed cell for the elastic constants, 13 runs (20 atoms, 60 k-points): from 18 s (5 steps) to 85 s (6 steps) on 16 vCPUs, summing to 9.2 min."]}}